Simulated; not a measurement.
{"formula": "Sr3Cu6Ga5", "space_group": "Immm", "property": "orbital make-up of the electronic states", "method": {"name": "r²SCAN, with Löwdin's projections of the states", "program": "our DFT code", "known_error": "In our tests on 61 crystals, our DFT code and VASP agreed within 0.05 eV on a centre and 1 point on a share nine times in ten, but another choice of orbitals often changes a share by 10 to 60% of itself, and typically moves a centre by 0.1 eV, or by 0.3 for an early metal's d and 0.7 for a metal's p."}, "notes": ["Our DFT code projects the states on free atoms' orbitals, made orthogonal by Löwdin's method, and our own script averages over energy, so counts and shares are approximate.", "A shell's centre is the mean energy of the middle 80% of its filled states, over all its element's atoms, and its marks are the means around their 10% and 90% points. Its count includes its share of the bonds, so a formally empty shell has one too.", "Energies are from the Fermi level, and states are counted down to −12 eV, or −17 for Ga 4s and Ga 4p. A shell may have gaps between its marks, so its centre is a mean and needn't be a level. Weight in a distant band can pull a mark far out, and the centre too.", "Densities of states are of both spins, and are converged to about 5%, except beside narrow peaks and in dips. Those at the Fermi level are averaged over about 0.1 eV, so beside a steep edge they take in its tail.", "The rest of the states lies in shells that aren't named, such as most elements' outer s, or in no orbital, as between the atoms. Most metals' empty p shells aren't projected on, so their neighbours' counts and shares take in part of that weight.", "The empty d shell of Sr is projected on for the shares, and not for the counts.", "The d shell of Sr is wide enough to take in part of the neighbours' states, so its weight at the Fermi level can be too high."], "structure": {"cell": {"a": 4.216, "b": 10.261, "c": 12.319}, "sites": [["Sr", "2a", 0, 0, 0], ["Sr", "4i", 0, 0, 0.2964], ["Cu", "4h", 0, 0.195, 0.5], ["Cu", "8l", 0, 0.2918, 0.1104], ["Ga", "2d", 0.5, 0, 0.5], ["Ga", "8l", 0, 0.3106, 0.3228]], "relaxed_in": "r²SCAN", "starting_structure": "a calculated one from the Alexandria database"}, "values": {"filled_shells": {"Cu 3d": {"electrons_per_atom": 9.7, "centre_eV": -3.24, "lower_mark_eV": -4.1, "upper_mark_eV": -2.3}, "Ga 4s": {"electrons_per_atom": 1.5, "centre_eV": -6.16, "lower_mark_eV": -8.5, "upper_mark_eV": -1.7}, "Ga 4p": {"electrons_per_atom": 2.7, "centre_eV": -2.38, "lower_mark_eV": -5.8, "upper_mark_eV": -0.3}}, "states_at_the_fermi_level_per_eV_per_atom": 0.4, "mean_states_per_eV_per_atom_in_ranges_from_the_fermi_level": {"−1.5 to 0 eV": 0.44, "−0.3 to 0 eV": 0.44, "0 to 0.3 eV": 0.48, "0 to 1.5 eV": 0.38}, "shares_at_the_fermi_level_percent": {"Ga 4p": 50, "Sr 4d": 22, "Cu 3d": 12, "Ga 4s": 4, "the rest": 12}, "states_at_the_fermi_level_per_eV_per_atom_of_its_element": {"Sr 4d": 0.41, "Cu 3d": 0.11, "Ga 4s": 0.047, "Ga 4p": 0.56}}, "ground_state": {"method": "r²SCAN", "program": "our DFT code", "energy_above_hull_meV_per_atom": 70, "magnetic_order": "none"}, "notes_on_the_results": {"notes": ["Within 1.5 eV of the Fermi level the density of states, per eV and atom and averaged over about 0.1 eV, is highest (0.51) at −0.35 eV. Within 1.5 eV of the Fermi level it is lowest (0.32) at +0.70 eV."]}, "run_times": {"this_property": ["Our DFT code, r²SCAN single point with density of states, 2 runs (14 atoms, 9×9×9 k-mesh, 17×17×17 k-mesh for the density of states): 2.0 to 5.3 min each on 16 vCPUs.", "Of these, the runs added for the analysis of the shells (methods run: r²SCAN) used 33 vCPU-minutes.", "Of these, the runs added for the analysis of the Fermi level (methods run: r²SCAN) used 85 vCPU-minutes.", "A calculation may also rest on runs that weren't added for it."]}}